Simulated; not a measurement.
{"formula": "CuAuTe2", "space_group": "C2/m", "property": "Bader charges", "method": {"name": "r²SCAN+rVV10, with Bader's analysis of the density", "program": "our DFT code", "known_error": "In our tests on over 100 crystals, our DFT code's and VASP's mean charges of an element differed by 0.01 e in the median, and by about 0.3 e at most, in perchlorates, where our DFT code's match a calculation with all the electrons."}, "notes": ["A Bader charge is not an oxidation state: in a salt it's usually smaller, and in an alloy it also counts how the atoms share the space.", "Our own script averages the atoms' charges, and gives any maximum of the density on a bond between two like atoms of a non-metal or metalloid to those atoms.", "Electrons between the atoms, as in an electride, count as an atom's unless the density has a maximum there.", "The values leave out spin–orbit coupling."], "values": {"mean_charges_e": {"Cu": 0.21, "Au": -0.21, "Te": 0.0}, "mean_basin_volumes_Å3": {"Cu": 14.7, "Au": 24.7, "Te": 28.0}}, "structure": {"cell": {"a": 7.818, "b": 3.899, "c": 6.645, "beta": 109.59}, "sites": [["Cu", "2a", 0, 0, 0], ["Au", "2d", 0, 0.5, 0.5], ["Te", "4i", 0.322, 0, 0.7734]], "relaxed_in": "r²SCAN+rVV10", "starting_structure": "a calculated one from the Alexandria database"}, "ground_state": {"method": "r²SCAN+rVV10", "program": "our DFT code", "energy_above_hull_meV_per_atom": 51, "magnetic_order": "none"}, "run_times": {"this_property": ["Our DFT code, r²SCAN+rVV10 single point with Bader charges (4 atoms, 2,430 k-points): 20 s on 16 vCPUs (Intel Xeon)."]}}